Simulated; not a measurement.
{"formula": "KInP2S7", "space_group": "C2", "property": "Raman spectrum", "method": {"name": "harmonic modes at Γ, from force constants, Born charges and Raman tensors by perturbation theory in r²SCAN, with Placzek's formula for a powder's areas at 532 nm and 300 K, off resonance", "program": "The DFT code, with our own scripts for the modes, their symmetries and their areas", "known_error": "In our tests on 40 insulators, half of 110 measured Raman lines were met within 1.4%, and nine in ten within 7%; the line of largest area was the one that is measured strongest in 8 of 10 crystals (whose spectra we took from memory), and no efficiency was set against a measured one."}, "notes": ["Strongest means of largest area. Widths aren't calculated, and a narrow line may stand taller.", "Only a few kinds of bond are examined in naming a mode's motion, so it may also stretch others.", "Stability away from Γ wasn't calculated.", "The remaining notes are on the crystal's structure and ground state.", "The gap in r²SCAN is typically 20 to 30% too narrow, by our tests."], "caution": "Some of these results are doubtful; see the notes after them.", "structure": {"cell": {"a": 8.796, "b": 10.097, "c": 6.415, "beta": 98.08}, "sites": [["K", "2a", 0, 0, 0], ["In", "2b", 0, 0.5846, 0.5], ["P", "4c", 0.2003, 0.2471, 0.586], ["S", "2b", 0, 0.1257, 0.5], ["S", "4c", 0.1493, 0.4095, 0.748], ["S", "4c", 0.1726, 0.6248, 0.2072], ["S", "4c", 0.197, 0.772, 0.6721]], "relaxed_in": "r²SCAN", "starting_structure": "a measured one from the Crystallography Open Database"}, "values": {"lines_allowed_by_symmetry": 30, "strongest_line_cm-1": 397, "strongest_line_percent_of_area": 18, "strongest_line_efficiency_1e-9_per_cm_per_sr": 440, "total_efficiency_1e-9_per_cm_per_sr": 2500, "lines": [{"frequency_cm-1": 18, "symmetry": "B", "area_percent_of_strongest": null, "kinetic_energy_and_motion": "S 67%, K 30%"}, {"frequency_cm-1": 32, "symmetry": "A", "area_percent_of_strongest": null, "kinetic_energy_and_motion": "K 88%"}, {"frequency_cm-1": 68, "symmetry": "B", "area_percent_of_strongest": 3, "kinetic_energy_and_motion": "K 80%"}, {"frequency_cm-1": 73, "symmetry": "B", "area_percent_of_strongest": 8, "kinetic_energy_and_motion": "S 58%, In 26%"}, {"frequency_cm-1": 88, "symmetry": "A", "area_percent_of_strongest": 36, "kinetic_energy_and_motion": "S 75%"}, {"frequency_cm-1": 96, "symmetry": "B", "area_percent_of_strongest": 6, "kinetic_energy_and_motion": "K 53%, S 39%"}, {"frequency_cm-1": 100, "symmetry": "A", "area_percent_of_strongest": 15, "kinetic_energy_and_motion": "S 68%, In 24%"}, {"frequency_cm-1": 109, "symmetry": "B", "area_percent_of_strongest": 8, "kinetic_energy_and_motion": "S 50%, In 30%"}, {"frequency_cm-1": 118, "symmetry": "A", "area_percent_of_strongest": 19, "kinetic_energy_and_motion": "S 73%, In 23%; bends P₂S₇ groups"}, {"frequency_cm-1": 124, "symmetry": "B", "area_percent_of_strongest": 11, "kinetic_energy_and_motion": "S 73%, In 22%"}, {"frequency_cm-1": 141, "symmetry": "A", "area_percent_of_strongest": 48, "kinetic_energy_and_motion": "S 90%; bends P₂S₇ groups"}, {"frequency_cm-1": 152, "symmetry": "B", "area_percent_of_strongest": 16, "kinetic_energy_and_motion": "S 77%, P 16%"}, {"frequency_cm-1": 187, "symmetry": "A", "area_percent_of_strongest": 43, "kinetic_energy_and_motion": "S 87%; bends P₂S₇ groups"}, {"frequency_cm-1": 190, "symmetry": "B", "area_percent_of_strongest": 2, "kinetic_energy_and_motion": "S 69%, In 24%; stretches In–S"}, {"frequency_cm-1": 197, "symmetry": "A", "area_percent_of_strongest": 17, "kinetic_energy_and_motion": "S 85%; bends P₂S₇ groups"}, {"frequency_cm-1": 209, "symmetry": "B", "area_percent_of_strongest": 9, "kinetic_energy_and_motion": "S 84%; bends P₂S₇ groups"}, {"frequency_cm-1": 226, "symmetry": "A", "area_percent_of_strongest": 35, "kinetic_energy_and_motion": "S 85%; bends P₂S₇ groups"}, {"frequency_cm-1": 242, "symmetry": "B", "area_percent_of_strongest": 7, "kinetic_energy_and_motion": "S 78%, P 22%; bends P₂S₇ groups"}, {"frequency_cm-1": 274, "symmetry": "B", "area_percent_of_strongest": 8, "kinetic_energy_and_motion": "S 84%; bends P₂S₇ groups"}, {"frequency_cm-1": 305, "symmetry": "A", "area_percent_of_strongest": 59, "kinetic_energy_and_motion": "S 93%; bends P₂S₇ groups"}, {"frequency_cm-1": 308, "symmetry": "B", "area_percent_of_strongest": 6, "kinetic_energy_and_motion": "S 85%; bends P₂S₇ groups"}, {"frequency_cm-1": 311, "symmetry": "A", "area_percent_of_strongest": 15, "kinetic_energy_and_motion": "S 79%, P 21%; bends P₂S₇ groups"}, {"frequency_cm-1": 396, "symmetry": "B", "area_percent_of_strongest": 18, "kinetic_energy_and_motion": "S 73%, P 27%; stretches P–S antisymmetrically"}, {"frequency_cm-1": 397, "symmetry": "A", "area_percent_of_strongest": 100, "kinetic_energy_and_motion": "S 88%; stretches P–S symmetrically"}, {"frequency_cm-1": 452, "symmetry": "B", "area_percent_of_strongest": 6, "kinetic_energy_and_motion": "S 77%, P 23%; stretches P–S"}, {"frequency_cm-1": 522, "symmetry": "A", "area_percent_of_strongest": 56, "kinetic_energy_and_motion": "P 53%, S 47%; stretches P–S symmetrically"}, {"frequency_cm-1": 564, "symmetry": "B", "area_percent_of_strongest": 2, "kinetic_energy_and_motion": "P 62%, S 38%; stretches P–S antisymmetrically"}, {"frequency_cm-1": 567, "symmetry": "A", "area_percent_of_strongest": 5, "kinetic_energy_and_motion": "P 64%, S 36%; stretches P–S antisymmetrically"}, {"frequency_cm-1": 592, "symmetry": "A", "area_percent_of_strongest": 4, "kinetic_energy_and_motion": "P 62%, S 37%; stretches P–S antisymmetrically"}, {"frequency_cm-1": 610, "symmetry": "B", "area_percent_of_strongest": 1, "kinetic_energy_and_motion": "P 61%, S 38%; stretches P–S antisymmetrically"}], "optical_modes_by_where_symmetry_allows_them": {"Raman and infrared": "14A + 16B"}, "mean_electronic_permittivity": 4.51}, "ground_state": {"method": "r²SCAN", "program": "dft", "energy_above_hull_meV_per_atom": 0, "magnetic_order": "none"}, "notes_on_the_results": {"notes": ["Its lines under 50 cm⁻¹ aren't counted among the strongest, in the shares or in the efficiencies. They lie close to the laser's own line, and their areas go nearly as the inverse square of an unsure frequency. As calculated, and in percent of the strongest line above 50 cm⁻¹, those areas are 55 at 18 and 3 at 32 cm⁻¹.", "In the vibration at 397 cm⁻¹, with the largest move of an atom taken as 0.1 Å, the first-order changes of length include +0.02 to +0.10 Å for P–S (2.01 to 2.15 Å long, and changing most at 2.15), −0.03 to +0.01 Å for In–S (2.61 to 2.69 Å long, and changing most at 2.61) and −0.05 to −0.01 Å for K–S (3.40 to 3.71 Å long, and changing most at 3.71).", "For the three strongest lines above 50 cm⁻¹, the sites with at least 15% of the kinetic energy are: S1 (31%), S2 (28%) and S4 (21%) in the A line at 397 cm⁻¹; S2 (55%) and S3 (29%) in the A line at 305 cm⁻¹; P (53%) and S3 (20%) in the A line at 522 cm⁻¹. An element's sites are numbered in the structure's order.", "With a least direct gap of only 2.52 eV in r²SCAN, the Raman strengths are rough, and in our test a gap of 1.2 eV gave ZnO the wrong strongest line. They grow fast as a gap narrows, so any error in the gap shows in them, and a laser of 2.33 eV that is near the real gap, or above it, gives other strengths, by resonance.", "The lowest frequency is too near zero to tell whether the crystal would distort, since for such a vibration a real one under 20 cm⁻¹ can't be told from an imaginary one.", "The polar mode at 18 cm⁻¹ is so soft that a small error in the forces would move it far.", "Polar modes are given at their transverse frequencies, with only the Raman area that is scattered within about 15 cm⁻¹ of those. Their longitudinal and oblique waves scatter at other frequencies, up to 631 cm⁻¹, and are left out of the lines, the total and the shares."]}, "run_times": {"this_property": ["r²SCAN DFPT Γ-point phonons, permittivity and Born charges with their ground state (11 atoms, 54 k-points, further k-points of its own for the field's response): 33 s on 16 vCPUs (AMD EPYC).", "r²SCAN DFPT Γ-point phonons with their ground state (11 atoms, 240 k-points): 73 s on 16 vCPUs (AMD EPYC).", "r²SCAN DFPT Raman tensors and χ⁽²⁾ with their ground state (11 atoms, 4×4×4 k-mesh, 5×5×5 k-mesh for the density and further k-points of its own for the field's response): 80 s on 16 vCPUs (Intel Xeon).", "Together these used 50 vCPU-minutes."]}}